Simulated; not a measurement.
{"formula": "La3Cu4P4O2", "space_group": "I4/mmm", "property": "surface energy and work function", "of": {"face": "(1 0 1)", "termination": "P, with Cu at 0.21 Å and La at 0.65 Å beneath it as cut"}, "method": {"name": "r²SCAN on a slab", "program": "dft", "known_error": "In our r²SCAN tests, work functions were 0.2 eV too low on average and up to 0.7 (37 faces of 16 crystals), and five elements' mean surface energies within 21% of measurement; compounds' are untested."}, "notes": ["The surface stress is rough: in our test on one face of a metal, it went from 0.8 to 1.9 N/m with the mesh and the thickness.", "The cut breaks 14.6 La–P (3.07 to 3.38 Å), 7.3 Cu–Cu (2.86 Å), 7.3 Cu–P (2.34 to 2.45 Å), 3.6 La–Cu (3.22 Å), 3.6 La–O (2.37 Å) and 1.8 P–P (2.25 Å) bonds per nm², for the two new faces together.", "The slab is bare and stoichiometric. A learned potential (PET-OMat) chose its cut and starting positions, from which r²SCAN relaxed it. A reconstruction may have been missed, and no other thickness was tried."], "structure": {"cell": {"a": 4.042, "c": 26.889}, "sites": [["La", "2a", 0, 0, 0], ["La", "4e", 0, 0, 0.296], ["Cu", "8g", 0, 0.5, 0.0934], ["P", "4e", 0, 0, 0.1369], ["P", "4e", 0, 0, 0.4581], ["O", "4d", 0, 0.5, 0.25]], "relaxed_in": "r²SCAN", "starting_structure": "a calculated one from the Materials Project", "slab": {"atoms": 39, "thickness_A": 12.0, "surface_cell": {"a": 4.04, "b": 13.75, "gamma": 98.5}}}, "values": {"surface_energy_J_per_m2": 1.06, "work_function_eV": 4.19, "tensile_surface_stress_averaged_over_directions_N_per_m": 0.9, "outer_atoms_move_out_from_slab_middle_A": {"P": -0.07}}, "ground_state": {"method": "r²SCAN", "program": "dft", "energy_above_hull_meV_per_atom": 0, "magnetic_order": "none"}, "notes_on_the_results": {"notes": ["Another cut of this face gives 1.1 J/m²."]}, "run_times": {"this_property": ["The learned potential PET-OMat, first guess at the structure, which DFT may not use (13 atoms): 9 s on 4 vCPUs (AMD EPYC).", "The learned potential PET-OMat, screening and relaxations of candidate slabs, 3 runs (at most 112 atoms): from 42 s (1 face) to 4.0 min (13 faces) on 16 vCPUs (AMD EPYC), summing to 6.1 min.", "r²SCAN relaxation in a fixed cell, 4 runs (cell with vacuum): from 13 s (13 atoms, 81 k-points, 5 steps) to 3.2 min (78 atoms, 15 k-points, 6 steps) on 16 vCPUs (AMD EPYC), summing to 6.6 min.", "r²SCAN single point, 7 runs: from 28 s (13 atoms, 980 k-points) to 2.4 min (78 atoms, 28 k-points, cell with vacuum) on 16 vCPUs (AMD EPYC), summing to 8.8 min.", "r²SCAN single point (13 atoms, 196 k-points, cell with vacuum): 35 s on 4 vCPUs (AMD EPYC).", "Together these used 5.8 vCPU-hours.", "These runs were for 4 cuts of its faces together."]}}